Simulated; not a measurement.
{"formula": "Pd4CuAu4", "space_group": "I4/mmm", "property": "plasma frequency and Fermi velocity", "method": {"name": "r²SCAN", "program": "The DFT code and BoltzTraP2 26.3.1", "known_error": "In our tests on 28 metals, its plasma frequencies missed the measured ones by 13% in the median and were mostly too high, most of all in the magnets Fe and FeSn, at 1.7 and 2.6 times the measured."}, "notes": ["BoltzTraP2 interpolated the bands from 150 irreducible k-points. The sums over the Fermi surface are at 300 K, without spin–orbit coupling. The plasma frequency is Drude's, unscreened. All electrons are taken to have one mean free path λ, which isn't calculated. Correlations that make electrons heavier are left out."], "structure": {"cell": {"a": 8.448, "c": 3.959}, "sites": [["Pd", "8i", 0.3335, 0, 0], ["Cu", "2a", 0, 0, 0], ["Au", "8h", 0.3355, 0.3355, 0]], "relaxed_in": "r²SCAN", "starting_structure": "a calculated one from the Alexandria database"}, "values": {"plasma_frequency_eV": 6.0, "rms_fermi_velocity_1e5_m_per_s": 6.28, "resistivity_times_mean_free_path_1e-16_ohm_m2": 10.2, "lowest_plasma_frequency_eV": 5.97, "highest_plasma_frequency_eV": 6.06, "resistivity_times_mean_free_path_along_best_axis_1e-16_ohm_m2": 9.9, "resistivity_times_mean_free_path_along_worst_axis_1e-16_ohm_m2": 10.4}, "ground_state": {"method": "r²SCAN", "program": "dft", "energy_above_hull_meV_per_atom": 28, "magnetic_order": "none"}, "notes_on_the_results": {"notes": ["The plasma frequency is 5.97 eV in the ab plane and 6.06 along c, with a root mean square of 6.00. On their own k-mesh, these sums have 0.55 states per eV and atom at the Fermi level.", "The resistivity times λ is 10.4 × 10⁻¹⁶ Ω m² in the ab plane and 9.90 along c, with a harmonic mean of 10.2."]}, "run_times": {"this_property": ["r²SCAN single point with band energies (9 atoms, 320 k-points, bands at 78 k-points): 19 s on 4 vCPUs (AMD EPYC).", "r²SCAN single point with band energies, 2 runs (9 atoms, 320 k-points): 13 s (bands at 150 k-points) and 18 s (bands at 320 k-points) on 16 vCPUs (AMD EPYC).", "BoltzTraP2, band interpolation and Boltzmann transport, 2 runs (9 atoms, 7 bands): 17 s (78 irreducible k-points) and 19 s (150 irreducible k-points) on 4 vCPUs (AMD EPYC).", "Together these used 12 vCPU-minutes."]}}